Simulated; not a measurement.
{"formula": "YMg3Pt", "space_group": "P2_1/m", "property": "electric field gradients and quadrupole couplings", "method": {"name": "r²SCAN", "program": "dft", "known_error": "These runs use's own PAW data, which differ from the ground state's."}, "notes": ["The gradients are for atoms at rest. Vzz is the tensor's principal value of largest size. A coupling is the size of eQVzz/h, for the isotope's tabulated quadrupole moment Q (Stone, IAEA, INDC(NDS)-0833, 2021). A site's number counts its element's sites in the structure's order.", "Spin–orbit coupling is left out, which can move the gradients at and beside Pt. In our tests it moved some heavy elements' by next to nothing, and Bi's in Bi₂Se₃ by over half.", "We haven't compared a gradient at Pt with measurement, so the known error doesn't cover it."], "caution": "Some of these results are doubtful; see the notes after them.", "values": {"sites": {"Y": {"Vzz_1e21_V_per_m2": 6.87, "asymmetry": 0.3}, "Mg1": {"Vzz_1e21_V_per_m2": -1.68, "asymmetry": 0.26, "isotope": "25Mg", "quadrupole_coupling_size_MHz": 8.1, "highest_NQR_line_MHz": 2.4}, "Mg2": {"Vzz_1e21_V_per_m2": 0.9, "asymmetry": 0.74, "isotope": "25Mg", "quadrupole_coupling_size_MHz": 4.31, "highest_NQR_line_MHz": 1.19}, "Pt": {"Vzz_1e21_V_per_m2": 22.6, "asymmetry": 0.77, "Vzz_axis": "at 90° to its shortest bond (to Mg)"}}}, "structure": {"cell": {"a": 5.437, "b": 5.8, "c": 7.372, "beta": 107.32}, "sites": [["Y", "2e", 0.1103, 0.25, 0.399], ["Mg", "2e", 0.0239, 0.25, 0.897], ["Mg", "4f", 0.4939, 0.5009, 0.7938], ["Pt", "2e", 0.6786, 0.25, 0.5366]], "relaxed_in": "r²SCAN", "starting_structure": "a calculated one from the Alexandria database"}, "ground_state": {"method": "r²SCAN", "program": "dft", "energy_above_hull_meV_per_atom": 41, "magnetic_order": "none"}, "notes_on_the_results": {"notes": ["By Löwdin's projections in the DFT code, Pt's d orbitals hold 9.24 electrons, and dxy + dx²−y² − (dxz + dyz)/2 − dz² is +0.05, with z along the axis of Vzz. These counts move charge from anions to cations, so they compare only between sites with like neighbours, and to about 0.03 electron. A positive imbalance makes Vzz more positive, but uneven p orbitals, which aren't counted, often outweigh it.", "The gradient at Pt is what is left of large parts that cancel.", "At Y, Mg1 and Mg2, a coarser mesh of k-points may change the gradient by up to a quarter, or by 0.04 × 10²¹ V/m² where it is small."]}, "run_times": {"this_property": ["r²SCAN single point with electric field gradients (10 atoms, 1,760 k-points): 81 s on 16 vCPUs (Intel Xeon).", "r²SCAN single point with electric field gradients on a coarser k-mesh as a check (10 atoms, 840 k-points): 2.0 min on 4 vCPUs (Intel Xeon).", "r²SCAN single point (10 atoms, 420 k-points): 13 s on 16 vCPUs (AMD EPYC).", "Together these used 33 vCPU-minutes."]}}